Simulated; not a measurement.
{"formula": "BeH2", "space_group": "Ibam", "property": "Seebeck coefficient against doping and temperature", "of": {"carriers": "holes"}, "method": {"name": "Boltzmann equation at a constant relaxation time, on r²SCAN's bands with spin–orbit coupling", "program": "Our DFT code and BoltzTraP2 26.3.1", "known_error": "In our only tests with gaps over 1 eV in r²SCAN, on three oxides and TiCoSb, whose gaps reach 2.2 eV, it fell short of all 14 measured coefficients, typically by a third."}, "notes": ["BoltzTraP2 interpolated the bands from 263 k-points that symmetry leaves distinct, and misses further points near the edges by about 1 meV.", "Each mass is that of one parabolic band with as many holes and the same conductivity or Seebeck coefficient.", "The values without an axis are for grains of all orientations side by side.", "While one sign of carrier conducts, the coefficient depends on how the relaxation time changes with energy, and not on its length. The second set of values has scattering in proportion to the density of states, which in doped crystals missed measurements by more, nearly always falling short, and sometimes had the wrong sign.", "Doping only moves the Fermi level in the static crystal's bands, which is crude at 10²¹ per cm³. Phonon drag and polarons are left out, and whether the crystal can be so doped or so heated isn't calculated.", "The remaining notes are on the crystal's structure and ground state.", "The gap in r²SCAN is typically 20 to 30% too narrow, by our tests."], "caution": "Some of these results are doubtful; see the notes after them.", "structure": {"cell": {"a": 4.102, "b": 8.953, "c": 7.635}, "sites": [["Be", "4a", 0, 0, 0.25], ["Be", "8j", 0.1225, 0.1681, 0], ["H", "8j", 0.2228, 0.8109, 0], ["H", "16k", 0.2252, 0.0883, 0.1518]], "relaxed_in": "r²SCAN", "starting_structure": "a measured one from the Crystallography Open Database"}, "values": {"net_doping_per_cm3": [1e+18, 1e+19, 1e+20, 1e+21], "seebeck_coefficient_microvolt_per_K": {"300 K": [661, 464, 275, 111], "600 K": [758, 559, 362, 175], "900 K": [806, 608, 410, 217]}, "seebeck_coefficient_with_scattering_by_density_of_states_microvolt_per_K": {"300 K": [521, 326, 158, 69], "600 K": [674, 477, 286, 131], "900 K": [745, 547, 351, 171]}, "seebeck_coefficient_by_axis_microvolt_per_K": {"a": {"300 K": [685, 488, 296, 125], "600 K": [773, 575, 377, 185], "900 K": [814, 616, 418, 222]}, "b": {"300 K": [656, 458, 267, 100], "600 K": [749, 551, 354, 169], "900 K": [799, 601, 404, 212]}, "c": {"300 K": [632, 436, 252, 97], "600 K": [738, 540, 344, 160], "900 K": [796, 598, 400, 212]}}, "conductivity_over_relaxation_time_1e18_per_ohm_m_s": {"300 K": [0.022, 0.22, 2.1, 19], "600 K": [0.018, 0.18, 1.8, 17], "900 K": [0.016, 0.16, 1.6, 15]}, "conductivity_over_relaxation_time_by_axis_1e18_per_ohm_m_s": {"a": {"300 K": [0.025, 0.25, 2.5, 26], "600 K": [0.025, 0.25, 2.5, 24], "900 K": [0.023, 0.23, 2.3, 22]}, "b": {"300 K": [0.023, 0.23, 2.2, 18], "600 K": [0.018, 0.18, 1.8, 16], "900 K": [0.015, 0.15, 1.5, 14]}, "c": {"300 K": [0.017, 0.17, 1.6, 12], "600 K": [0.012, 0.12, 1.2, 10], "900 K": [0.0098, 0.098, 0.97, 8.9]}}, "fermi_level_below_the_valence_band_top_eV": {"300 K": [-0.11, -0.05, 0.01, 0.1], "600 K": [-0.31, -0.19, -0.07, 0.07], "900 K": [-0.53, -0.35, -0.17, 0.03]}, "conductivity_mass_in_electron_masses": {"300 K": [1.3, 1.3, 1.3, 1.5], "600 K": [1.6, 1.6, 1.6, 1.7], "900 K": [1.8, 1.8, 1.8, 1.9]}, "seebeck_mass_in_electron_masses": {"300 K": [3.7, 3.7, 3.9, 4.1], "600 K": [3.9, 3.9, 3.9, 3.8], "900 K": [3.7, 3.7, 3.7, 3.7]}, "highest_power_factor_over_relaxation_time_1e10_W_per_m_K2_s": {"300 K": 24, "600 K": 51, "900 K": 71}, "doping_at_that_power_factor_per_cm3": {"300 K": 6e+20, "600 K": 1e+21, "900 K": 1e+21}, "seebeck_coefficient_at_that_power_factor_microvolt_per_K": {"300 K": 148, "600 K": 175, "900 K": 217}, "gap_of_these_bands_eV": 6.0}, "ground_state": {"method": "r²SCAN", "program": "our DFT code", "energy_above_hull_meV_per_atom": 0, "magnetic_order": "none"}, "notes_on_the_results": {"notes": ["The bands have a gap of 6.00 eV, against a gap of 6.00 eV without spin–orbit coupling.", "Within 0.3 eV of their top, the valence bands have maxima at the zone-boundary point k = (0, 1, 0) (one valley), at a point near k = (0, 0, 0.46) (2 valleys, 0.04 eV lower), at a point near k = (0, 0.56, 0.01) (2 valleys, 0.04 eV lower), at the zone-boundary point k = (0, 0.5, 0.5) (2 valleys, 0.11 eV lower) and further off at other points. Here k is in the reciprocal axes of the conventional cell. Valleys with a barrier of under 15 meV between them count as one.", "The highest power factor is sought among the dopings of 10¹⁷ to 10²¹ per cm³ that give the coefficient the carriers' own sign, and leave the Fermi level within 0.5 eV of the gap. At 600 and 900 K it is still rising at one of those limits.", "The remaining notes are on the crystal's structure and ground state.", "Only estimates put some other structures of this formula higher, so one may still be lower. They rest partly on a stored DFT result in ABINIT's r²SCAN, shifted by a fit to the scale of our DFT code's r²SCAN, and partly on a structure that a learned potential relaxed, and DFT didn't."]}, "run_times": {"this_property": ["Our DFT code, r²SCAN+SOC single point with band energies, 3 runs (18 atoms, 81 k-points): from 6 s (bands at 99 k-points) to 14 s (bands at 54 k-points) on 16 vCPUs, summing to 28 s.", "BoltzTraP2, band interpolation and Boltzmann transport (18 atoms, 10 bands, 263 irreducible k-points): 6 s on 4 vCPUs (AMD EPYC).", "BoltzTraP2, band interpolation and search for valleys (18 atoms, 10 bands, 263 irreducible k-points): 4 s on 4 vCPUs (AMD EPYC).", "Together these used 8.1 vCPU-minutes."]}}